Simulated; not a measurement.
{"series": "Core levels after adsorption of thiophene on bare oxides", "what_changes": "the oxide", "about": "These values are gathered from the members' own records, and the series may have further members that aren't given here. A pair of members is compared in the methods that have both. The methods disagree on it if two put it in opposite orders, each by more than any stated margin, and it's otherwise too close to tell if one is within that margin. Signs are counted likewise. A percentage is null where the mean size is within the margin. Agreement between methods doesn't show that they're right.", "quantities": [{"quantity": "C 1s binding energy from the clean face's vacuum level, in eV", "methods_and_checks": ["Plane-wave PAW DFT in VASP 6.6.1, as the difference of total energies with and without a core hole, corrected on a surface for the hole's periodic images. Each functional takes the same structure, which r²SCAN+rVV10 in our DFT code relaxed, mostly from a learned potential's proposal. Each element's binding energies are tied to one measured line, so the functionals' agreement on their size shows little, and it's their changes between members that test them. The runs have a frozen core, and on our test molecules r²SCAN's 2p shifts of Al, Si, P and S were on average 6 to 7% larger than all-electron PySCF's, by up to 0.6 eV, and some metals' were off by as large a share or more. A small shift whose initial- and final-state parts nearly cancel can be off by a larger one. A member with unlike atoms of an element gives the sort that its note names. Unless the quantity names an element, that atom can be of another element from one member to the next, as the one that binds comes first. Outside metals each face has its own zero, its vacuum level, so a change of binding energy between faces includes that of their potentials, and spectra wouldn't show it as it stands. Members can differ in their site and coverage, and their own records have the known errors."], "members": [{"member": "bare α-Al₂O₃(0001)", "note": "1s of C in thiophene, bonded to H and 2 C, and to Al of the surface; its sort is unchecked against measurements", "r²SCAN": 290.73, "HSE06": 290.78, "PBEsol": 290.76}, {"member": "bare anatase TiO₂(101)", "note": "1s of C in thiophene, bonded to H, C and S; its sort is unchecked against measurements", "r²SCAN": 290.23, "HSE06": 290.33, "PBEsol": 290.26}, {"member": "bare monoclinic HfO₂(-111)", "note": "1s of C in thiophene, bonded to H, C and S; its sort is unchecked against measurements", "r²SCAN": 290.37, "HSE06": 290.47, "PBEsol": 290.41}]}, {"quantity": "shift from free thiophene's C bonded to H and 2 C, in eV", "methods_and_checks": ["Plane-wave PAW DFT in VASP 6.6.1, as the difference of total energies with and without a core hole, corrected on a surface for the hole's periodic images. Each functional takes the same structure, which r²SCAN+rVV10 in our DFT code relaxed, mostly from a learned potential's proposal. Each element's binding energies are tied to one measured line, so the functionals' agreement on their size shows little, and it's their changes between members that test them. The runs have a frozen core, and on our test molecules r²SCAN's 2p shifts of Al, Si, P and S were on average 6 to 7% larger than all-electron PySCF's, by up to 0.6 eV, and some metals' were off by as large a share or more. A small shift whose initial- and final-state parts nearly cancel can be off by a larger one. A member with unlike atoms of an element gives the sort that its note names. Unless the quantity names an element, that atom can be of another element from one member to the next, as the one that binds comes first. Outside metals each face has its own zero, its vacuum level, so a change of binding energy between faces includes that of their potentials, and spectra wouldn't show it as it stands. Members can differ in their site and coverage, and their own records have the known errors."], "members": [{"member": "bare α-Al₂O₃(0001)", "note": "1s of C in thiophene, bonded to H and 2 C, and to Al of the surface; counted from free thiophene's C bonded to H and 2 C; its sort is unchecked against measurements", "r²SCAN": 0.28, "HSE06": 0.29, "PBEsol": 0.24}, {"member": "bare anatase TiO₂(101)", "note": "1s of C in thiophene, bonded to H and 2 C; counted from free thiophene's C bonded to H and 2 C; its sort is unchecked against measurements", "r²SCAN": -0.42, "HSE06": -0.37, "PBEsol": -0.49}, {"member": "bare monoclinic HfO₂(-111)", "note": "1s of C in thiophene, bonded to H and 2 C; counted from free thiophene's C bonded to H and 2 C; its sort is unchecked against measurements", "r²SCAN": -0.15, "HSE06": -0.13, "PBEsol": -0.21}], "agreement": {"margin": 0.1, "all methods": {"on_each_member's_sign": {"agree": 3, "disagree": 0}, "on_each_pair's_order": {"agree": 3, "disagree": 0}}, "HSE06 against r²SCAN": {"on_each_member's_sign": {"agree": 3, "disagree": 0}, "on_each_pair's_order": {"agree": 3, "disagree": 0}, "mean_difference": 0.0267, "mean_absolute_difference_as_percent_of_the_mean_size": 9.4, "mean_absolute_difference_in_changes_between_members_as_percent_of_their_mean_size": 5.7}, "PBEsol against r²SCAN": {"on_each_member's_sign": {"agree": 3, "disagree": 0}, "on_each_pair's_order": {"agree": 3, "disagree": 0}, "mean_difference": -0.0567, "mean_absolute_difference_as_percent_of_the_mean_size": 20.0, "mean_absolute_difference_in_changes_between_members_as_percent_of_their_mean_size": 4.3}}}, {"quantity": "S 2p3/2 binding energy from the clean face's vacuum level, in eV", "methods_and_checks": ["Plane-wave PAW DFT in VASP 6.6.1, as the difference of total energies with and without a core hole, corrected on a surface for the hole's periodic images. Each functional takes the same structure, which r²SCAN+rVV10 in our DFT code relaxed, mostly from a learned potential's proposal. Each element's binding energies are tied to one measured line, so the functionals' agreement on their size shows little, and it's their changes between members that test them. The runs have a frozen core, and on our test molecules r²SCAN's 2p shifts of Al, Si, P and S were on average 6 to 7% larger than all-electron PySCF's, by up to 0.6 eV, and some metals' were off by as large a share or more. A small shift whose initial- and final-state parts nearly cancel can be off by a larger one. A member with unlike atoms of an element gives the sort that its note names. Unless the quantity names an element, that atom can be of another element from one member to the next, as the one that binds comes first. Outside metals each face has its own zero, its vacuum level, so a change of binding energy between faces includes that of their potentials, and spectra wouldn't show it as it stands. Members can differ in their site and coverage, and their own records have the known errors."], "members": [{"member": "bare α-Al₂O₃(0001)", "note": "2p3/2 of S in thiophene, bonded to 2 C; its sort is unchecked against measurements", "r²SCAN": 169.96, "HSE06": 170.0, "PBEsol": 169.95}, {"member": "bare anatase TiO₂(101)", "note": "2p3/2 of S in thiophene, bonded to 2 C, and to Ti of the surface; its sort is unchecked against measurements", "r²SCAN": 169.48, "HSE06": 169.55, "PBEsol": 169.46}, {"member": "bare monoclinic HfO₂(-111)", "note": "2p3/2 of S in thiophene, bonded to 2 C, and to Hf of the surface; its sort is unchecked against measurements", "r²SCAN": 169.71, "HSE06": 169.76, "PBEsol": 169.69}], "agreement": {"margin": 0.1, "all methods": {"on_each_member's_sign": {"agree": 3, "disagree": 0}, "on_each_pair's_order": {"agree": 3, "disagree": 0}}, "HSE06 against r²SCAN": {"on_each_member's_sign": {"agree": 3, "disagree": 0}, "on_each_pair's_order": {"agree": 3, "disagree": 0}, "mean_difference": 0.0533, "mean_absolute_difference_as_percent_of_the_mean_size": 0.0, "mean_absolute_difference_in_changes_between_members_as_percent_of_their_mean_size": 6.3}, "PBEsol against r²SCAN": {"on_each_member's_sign": {"agree": 3, "disagree": 0}, "on_each_pair's_order": {"agree": 3, "disagree": 0}, "mean_difference": -0.0167, "mean_absolute_difference_as_percent_of_the_mean_size": 0.0, "mean_absolute_difference_in_changes_between_members_as_percent_of_their_mean_size": 2.1}}}, {"quantity": "shift from free thiophene's S bonded to 2 C, in eV", "methods_and_checks": ["Plane-wave PAW DFT in VASP 6.6.1, as the difference of total energies with and without a core hole, corrected on a surface for the hole's periodic images. Each functional takes the same structure, which r²SCAN+rVV10 in our DFT code relaxed, mostly from a learned potential's proposal. Each element's binding energies are tied to one measured line, so the functionals' agreement on their size shows little, and it's their changes between members that test them. The runs have a frozen core, and on our test molecules r²SCAN's 2p shifts of Al, Si, P and S were on average 6 to 7% larger than all-electron PySCF's, by up to 0.6 eV, and some metals' were off by as large a share or more. A small shift whose initial- and final-state parts nearly cancel can be off by a larger one. A member with unlike atoms of an element gives the sort that its note names. Unless the quantity names an element, that atom can be of another element from one member to the next, as the one that binds comes first. Outside metals each face has its own zero, its vacuum level, so a change of binding energy between faces includes that of their potentials, and spectra wouldn't show it as it stands. Members can differ in their site and coverage, and their own records have the known errors."], "members": [{"member": "bare α-Al₂O₃(0001)", "note": "2p3/2 of S in thiophene, bonded to 2 C; counted from free thiophene's S bonded to 2 C; its sort is unchecked against measurements", "r²SCAN": 0.12, "PBEsol": 0.06}, {"member": "bare anatase TiO₂(101)", "note": "2p3/2 of S in thiophene, bonded to 2 C, and to Ti of the surface; counted from free thiophene's S bonded to 2 C; its sort is unchecked against measurements", "r²SCAN": -0.36, "HSE06": -0.31, "PBEsol": -0.44}, {"member": "bare monoclinic HfO₂(-111)", "note": "2p3/2 of S in thiophene, bonded to 2 C, and to Hf of the surface; counted from free thiophene's S bonded to 2 C; its sort is unchecked against measurements", "r²SCAN": -0.13, "HSE06": -0.11, "PBEsol": -0.2}]}, {"quantity": "shift from free thiophene's C bonded to H, C and S, in eV", "methods_and_checks": ["Plane-wave PAW DFT in VASP 6.6.1, as the difference of total energies with and without a core hole, corrected on a surface for the hole's periodic images. Each functional takes the same structure, which r²SCAN+rVV10 in our DFT code relaxed, mostly from a learned potential's proposal. Each element's binding energies are tied to one measured line, so the functionals' agreement on their size shows little, and it's their changes between members that test them. The runs have a frozen core, and on our test molecules r²SCAN's 2p shifts of Al, Si, P and S were on average 6 to 7% larger than all-electron PySCF's, by up to 0.6 eV, and some metals' were off by as large a share or more. A small shift whose initial- and final-state parts nearly cancel can be off by a larger one. A member with unlike atoms of an element gives the sort that its note names. Unless the quantity names an element, that atom can be of another element from one member to the next, as the one that binds comes first. Outside metals each face has its own zero, its vacuum level, so a change of binding energy between faces includes that of their potentials, and spectra wouldn't show it as it stands. Members can differ in their site and coverage, and their own records have the known errors."], "members": [{"member": "bare α-Al₂O₃(0001)", "note": "1s of C in thiophene, bonded to H, C and S; the mean of 1 at 0.05 and 1 at 0.25 in r²SCAN; counted from free thiophene's C bonded to H, C and S; its sort is unchecked against measurements", "r²SCAN": 0.15, "HSE06": 0.18, "PBEsol": 0.08}, {"member": "bare anatase TiO₂(101)", "note": "1s of C in thiophene, bonded to H, C and S; counted from free thiophene's C bonded to H, C and S; its sort is unchecked against measurements", "r²SCAN": -0.49, "HSE06": -0.45, "PBEsol": -0.56}, {"member": "bare monoclinic HfO₂(-111)", "note": "1s of C in thiophene, bonded to H, C and S; counted from free thiophene's C bonded to H, C and S; its sort is unchecked against measurements", "r²SCAN": -0.35, "HSE06": -0.31, "PBEsol": -0.41}], "agreement": {"margin": 0.1, "all methods": {"on_each_member's_sign": {"agree": 2, "disagree": 0, "too_close_to_tell": 1}, "on_each_pair's_order": {"agree": 3, "disagree": 0}}, "HSE06 against r²SCAN": {"on_each_member's_sign": {"agree": 3, "disagree": 0}, "on_each_pair's_order": {"agree": 3, "disagree": 0}, "mean_difference": 0.0367, "mean_absolute_difference_as_percent_of_the_mean_size": 11.1, "mean_absolute_difference_in_changes_between_members_as_percent_of_their_mean_size": 1.6}, "PBEsol against r²SCAN": {"on_each_member's_sign": {"agree": 2, "disagree": 0, "too_close_to_tell": 1}, "on_each_pair's_order": {"agree": 3, "disagree": 0}, "mean_difference": -0.0667, "mean_absolute_difference_as_percent_of_the_mean_size": 20.2, "mean_absolute_difference_in_changes_between_members_as_percent_of_their_mean_size": 1.6}}}, {"quantity": "shift from the substrate's own line, of a surface atom that the species has changed, in eV", "methods_and_checks": ["Plane-wave PAW DFT in VASP 6.6.1, as the difference of total energies with and without a core hole, corrected on a surface for the hole's periodic images. Each functional takes the same structure, which r²SCAN+rVV10 in our DFT code relaxed, mostly from a learned potential's proposal. Each element's binding energies are tied to one measured line, so the functionals' agreement on their size shows little, and it's their changes between members that test them. The runs have a frozen core, and on our test molecules r²SCAN's 2p shifts of Al, Si, P and S were on average 6 to 7% larger than all-electron PySCF's, by up to 0.6 eV, and some metals' were off by as large a share or more. A small shift whose initial- and final-state parts nearly cancel can be off by a larger one. A member with unlike atoms of an element gives the sort that its note names. Unless the quantity names an element, that atom can be of another element from one member to the next, as the one that binds comes first. Outside metals each face has its own zero, its vacuum level, so a change of binding energy between faces includes that of their potentials, and spectra wouldn't show it as it stands. Members can differ in their site and coverage, and their own records have the known errors."], "members": [{"member": "bare α-Al₂O₃(0001)", "note": "2p3/2 of surface Al bonded to 3 O, and to C of the species; its sort is unchecked against measurements", "r²SCAN": -0.18, "HSE06": -0.13, "PBEsol": -0.07}, {"member": "bare anatase TiO₂(101)", "note": "2p3/2 of surface Ti bonded to 5 O, and to S of the species; its own record has a doubt; its sort is unchecked against measurements. Its energy was slow to settle, probably as electrons drifted into a level that the hole pulls down, so every functional's value may include some or all of that transfer.", "HSE06": -0.18, "PBEsol": -0.1}, {"member": "bare monoclinic HfO₂(-111)", "note": "4f7/2 of surface Hf bonded to 6 O, and to S of the species; its sort is unchecked against measurements", "r²SCAN": 0.09, "HSE06": 0.11, "PBEsol": 0.08}]}]}